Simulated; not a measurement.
{"formula": "Li2TaSbO6", "space_group": "R3", "property": "spin–orbit splittings at the band edges", "method": {"name": "r²SCAN with spin–orbit coupling", "program": "dft", "known_error": "In our tests on 11 semiconductors with no atom heavier than tellurium, r²SCAN's split-off energies were typically 5% under the measured ones (in Carrier and Wei, arXiv:cond-mat/0403409), while its gaps are usually too narrow, and its spin splittings have had only one test against measurement (Sakano et al., arXiv:1205.3005)."}, "notes": ["The bands, and so the gap, were made self-consistent with spin–orbit coupling, with no atom moved.", "Coordinates of k are in the reciprocal axes of the conventional cell.", "The remaining notes are on the crystal's structure and ground state.", "In a wide-gap oxide of Ti, V, Nb, Ta, Mo or W, the gap in r²SCAN is typically 0 to 15% below the measured edge of absorption, by our tests."], "structure": {"cell": {"a": 5.127, "c": 13.676}, "sites": [["Li", "3a", 0, 0, 0], ["Li", "3a", 0, 0, 0.4943], ["Ta", "3a", 0, 0, 0.2146], ["Sb", "3a", 0, 0, 0.7136], ["O", "9b", 0.0443, 0.3436, 0.7893], ["O", "9b", 0.0456, 0.702, 0.2897]], "relaxed_in": "r²SCAN", "starting_structure": "a calculated one from the Alexandria database"}, "values": {"r²SCAN_gap_without_the_coupling_eV": 3.85, "r²SCAN_gap_with_the_coupling_eV": 3.84, "valence_top_at": "near k = (0.14, 0.11, 0.07)", "conduction_bottom_at": "zone-boundary point k = (0, 0.5, 1)", "valence_spin_splitting_meV": 2, "conduction_spin_splitting_meV": 0, "conduction_spin_splitting_coefficient_α_eV_Å": 0.08}, "ground_state": {"method": "r²SCAN", "program": "dft", "energy_above_hull_meV_per_atom": 9, "magnetic_order": "none"}, "notes_on_the_results": {"notes": ["Without the coupling, neither edge is a threefold level that lies clear of the other bands, so no split-off energy is given.", "Spins at the valence edge: the band's two branches lie 1.5 meV apart. The edge is a valley away from the k-points at which time reversal makes them meet, so it has no linear coefficient. Of such points the band comes nearest to the edge at Γ, 68 meV lower, near which its branches part by 2αk, with α of 0.08 eV Å along [0 0 1] and next to nothing across it.", "Spins at the conduction edge: the band's two branches lie within 1 meV of each other. Near the zone-boundary point k = (0, 0.5, 1) they part by 2αk, with a linear coefficient α of 0.08 eV Å roughly along [3 0 −1], 0.07 roughly along [1 2 0], and next to nothing at right angles to both. The spins point towards the point or away from it, in a radial pattern, one way where k lies roughly along [3 0 1] and the other way where it lies across that. Their component along any one axis makes up at most 58% of their squared length, with each direction of k weighted by its splitting squared. The points that are equivalent to it, or nearly, have other axes, and over them all the share is 51%. Rashba's pattern makes up 7% of the spins' squared length, with the same weights."]}, "run_times": {"this_property": ["r²SCAN+SOC single point with band energies (10 atoms, 98 k-points, with a search for the band edges over many further k-points): 23 s on 16 vCPUs (Intel Xeon)."]}}